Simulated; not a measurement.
{"formula": "C13H14O3S", "space_group": "P-1", "property": "spin–orbit splittings at the band edges", "method": {"name": "r²SCAN with spin–orbit coupling", "program": "dft", "known_error": "In our tests on 11 semiconductors with no atom heavier than tellurium, r²SCAN's split-off energies were typically 5% under the measured ones (in Carrier and Wei, arXiv:cond-mat/0403409), while its gaps are usually too narrow, and its spin splittings have had only one test against measurement (Sakano et al., arXiv:1205.3005)."}, "notes": ["The bands, and so the gap, were made self-consistent with spin–orbit coupling, with no atom moved.", "The crystal has an inversion, which with time reversal keeps every level twofold, so no band's spins are split.", "Coordinates of k are in the reciprocal axes of the conventional cell.", "The remaining notes are on the crystal's structure and ground state.", "In a crystal of molecules, the gap in r²SCAN+rVV10 was typically 35 to 45% narrower than by G₀W₀ in our tests."], "values": {"r²SCAN_gap_without_the_coupling_eV": 3.46, "r²SCAN_gap_with_the_coupling_eV": 3.46, "valence_top_at": "near k = (0.17, 0.33, 0)", "conduction_bottom_at": "zone-boundary point k = (0, 0.5, −0.5)", "valence_spin_splitting_meV": 0, "valence_spin_splitting_coefficient_α_eV_Å": 0, "conduction_spin_splitting_meV": 0, "conduction_spin_splitting_coefficient_α_eV_Å": 0}, "structure": {"cell": {"a": 7.021, "b": 9.432, "c": 9.96, "alpha": 112.93, "beta": 94.37, "gamma": 104.04}, "sites": [["C", "2i", 0.0898, 0.2319, 0.4132], ["C", "2i", 0.1186, 0.2839, 0.6822], ["C", "2i", 0.1421, 0.345, 0.5758], ["C", "2i", 0.1782, 0.39, 0.8317], ["C", "2i", 0.1809, 0.3721, 0.9687], ["C", "2i", 0.2217, 0.5119, 0.6209], ["C", "2i", 0.2585, 0.555, 0.8726], ["C", "2i", 0.2616, 0.5232, 0.0804], ["C", "2i", 0.2737, 0.198, 0.3495], ["C", "2i", 0.2806, 0.6203, 0.7702], ["C", "2i", 0.2671, 0.087, 0.9105], ["C", "2i", 0.3088, 0.5841, 0.243], ["C", "2i", 0.3734, 0.1099, 0.4149], ["H", "2i", -0.0168, 0.1183, 0.397], ["H", "2i", 0.0184, 0.2831, 0.3495], ["H", "2i", 0.0534, 0.1558, 0.6482], ["H", "2i", 0.2304, 0.1221, 0.2296], ["H", "2i", 0.2364, 0.5591, 0.5374], ["H", "2i", 0.2403, 0.6791, 0.2964], ["H", "2i", 0.1986, 0.961, 0.8867], ["H", "2i", 0.2518, 0.4855, 0.2743], ["H", "2i", 0.2954, 0.0972, 0.8081], ["H", "2i", 0.3401, 0.7486, 0.8024], ["H", "2i", 0.3845, 0.3086, 0.3629], ["H", "2i", 0.3817, 0.9341, 0.5497], ["H", "2i", 0.4073, 0.1352, 0.9897], ["H", "2i", 0.4708, 0.6336, 0.2833], ["O", "2i", 0.2857, 0.0258, 0.4727], ["O", "2i", 0.3076, 0.6366, 0.0242], ["O", "2i", 0.4376, 0.8718, 0.5972], ["S", "2i", 0.0878, 0.1921, 0.9857]], "relaxed_in": "r²SCAN+rVV10", "starting_structure": "a measured one from the Crystallography Open Database"}, "ground_state": {"method": "r²SCAN+rVV10", "program": "dft", "energy_above_hull_meV_per_atom": 151, "magnetic_order": "none"}, "notes_on_the_results": {"notes": ["Without the coupling, neither edge is a threefold level that lies clear of the other bands, so no split-off energy is given.", "The remaining notes are on the crystal's structure and ground state.", "Its volume ends 6% smaller than in the measured structure from which it began. The calculation leaves out thermal and zero-point expansion."]}, "run_times": {"this_property": ["r²SCAN single point, 2 runs (62 atoms): 12 s (24 k-points) and 30 s (80 k-points) on 16 vCPUs (Intel Xeon).", "r²SCAN single point with band energies, 2 runs (62 atoms, 24 k-points): 19 s (bands at 22 k-points) and 32 s (bands at 76 k-points) on 16 vCPUs (Intel Xeon).", "r²SCAN+SOC single point with band energies (62 atoms, 24 k-points, with a search for the band edges over many further k-points): 35 s on 16 vCPUs (Intel Xeon).", "Together these used 34 vCPU-minutes."]}}